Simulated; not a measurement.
{"formula": "Cu2HgGeTeS3", "space_group": "Cm", "property": "Pockels effect", "method": {"name": "r²SCAN perturbation theory for χ⁽²⁾, the Raman tensors, the Born charges and the vibrations at Γ, in a clamped cell at 0 K and at low optical frequency", "program": "The DFT code, with our own scripts for combining those by Veithen, Gonze and Ghosez's formula", "known_error": "The error of these figures isn't known, since our tests against measurement counted no such run."}, "notes": ["Copper's filled 3d levels lie too high in r²SCAN, which often makes the gap far too narrow, so the electrons' response may be several times too large.", "The values leave out spin–orbit coupling.", "The remaining notes are on the crystal's structure and ground state.", "r²SCAN puts Cu's and Ag's filled d levels too high, so such a compound's gap is typically 0.6 to 1.1 eV too narrow, and can close."], "caution": "Some of these results are doubtful; see the notes after them.", "values": {"largest_r_pm_per_V": null, "largest_n3r_pm_per_V": null, "largest_n3r_over_the_permittivity_along_the_field_pm_per_V": null}, "structure": {"cell": {"a": 8.054, "b": 8.013, "c": 6.686, "beta": 125.65}, "sites": [["Cu", "4b", 0, 0.223, 0], ["Hg", "2a", 0.4894, 0, 0.4715], ["Ge", "2a", 0.9614, 0, 0.4617], ["Te", "2a", 0.3535, 0, 0.764], ["S", "2a", 0.8818, 0, 0.7364], ["S", "4b", 0.3461, 0.2755, 0.2049]], "relaxed_in": "r²SCAN", "starting_structure": "a calculated one from the Open Quantum Materials Database"}, "ground_state": {"method": "r²SCAN", "program": "dft", "energy_above_hull_meV_per_atom": 73, "magnetic_order": "none"}, "notes_on_the_results": {"notes": ["This run failed a check, so its figures are only in these notes, as calculated, and aren't given as values. In r²SCAN the gap is only 0.20 eV, under our limit of 0.3 eV, below which a response of third order may be far off. In r²SCAN the least direct gap is only 0.20 eV, under our limit of 0.7 eV, below which a response of third order depends strongly on the gap, and may not be converged. In r²SCAN the least direct gap is only 0.20 eV, under our limit of 0.3 eV, below which the response to a field may not be converged.", "The electrons' response keeps r²SCAN's own gap, which is about 0.2 eV on its k-mesh, though a mesh can miss the band edges. The cell is clamped, as above its acoustic resonances, so the part that a piezoelectric strain adds is left out.", "r in pm/V, with its electrons' and its ions' parts in brackets, and x along a, y along b and z normal to both: r₂₃ = +19.8 (+13.1, +6.78), r₄₂ = +15.4 (+12.4, +3.08), r₃₃ = +13.8 (+9.40, +4.39), r₁₁ = −13.7 (−12.6, −1.06), r₅₁ = −9.75 (−8.72, −1.03), r₁₃ = −6.67 (−9.11, +2.44), and the other independent entries are smaller.", "The largest coefficient for any polarisation of the light and direction of the field is 23.4 pm/V, for light polarised at θ = 52° from z and φ = 86° from x, and a field at θ = 41° from z and φ = 81° from x. The clamped permittivity along that field is 17.9.", "Of that coefficient, taken as positive, the electrons give +16.9 pm/V and the ions +6.49. The ions' largest part comes from the vibration at 52 cm⁻¹ (+1.79 pm/V, with its kinetic energy 50% on Hg, 17% on Cu and 16% on Ge).", "The electrons' refractive index n at low frequency is 3.474 for light polarised along b; 3.510 at θ = 49° from z and φ = 180° from x; 3.600 at θ = 41° from z and φ = 0° from x (x lies along a, and z is normal to a and b). A field E changes the refractive index n by −n³rE/2.", "The product n³r reaches 1013 pm/V, for about the same light and field as r.", "The ratio of n³r to the clamped permittivity along the field reaches 58.6 pm/V, for light polarised at θ = 54° from z and φ = 86° from x, and a field at θ = 26° from z and φ = 83° from x. There n is 3.506, the clamped permittivity is 16.6, and r is 22.6 pm/V, of which the electrons give +15.9 pm/V and the ions +6.70. The ions' largest parts come from the vibrations at 52 cm⁻¹ (+2.25 pm/V, with its kinetic energy 50% on Hg, 17% on Cu and 16% on Ge) and 249 cm⁻¹ (+1.01 pm/V, with 84% on S and 12% on Ge)."]}, "run_times": {"this_property": ["r²SCAN DFPT Raman tensors and χ⁽²⁾ with their ground state (8 atoms, 4×4×4 k-mesh, 448-point k-mesh for the density and further k-points of its own for the field's response): 29 min on 16 vCPUs (AMD EPYC).", "r²SCAN DFPT Γ-point phonons, permittivity and Born charges with their ground state (8 atoms, 245 k-points, further k-points of its own for the field's response): 4.8 min on 16 vCPUs (AMD EPYC).", "Together these used 8.9 vCPU-hours."]}}